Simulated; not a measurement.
{"formula": "Ca2IrO4", "space_group": "Pbca", "property": "Bader charges", "method": {"name": "r²SCAN, with Bader's analysis of the density", "program": "our DFT code", "known_error": "In our tests on over 100 crystals, our DFT code's and VASP's mean charges of an element differed by 0.01 e in the median, and by about 0.3 e at most, in perchlorates, where our DFT code's match a calculation with all the electrons."}, "notes": ["Sites are numbered by element in the order of the structure's list, and are given only where an element's atoms differ by 0.05 e or more.", "A Bader charge is not an oxidation state: in a salt it's usually smaller, and in an alloy it also counts how the atoms share the space.", "Our own script averages the atoms' charges, and gives any maximum of the density on a bond between two like atoms of a non-metal or metalloid to those atoms.", "The values leave out spin–orbit coupling.", "The remaining notes are on the crystal's structure and ground state.", "With spin–orbit coupling a gap in r²SCAN is usually too narrow, so it needn't be nearer the real one than the gap without.", "r²SCAN can choose the wrong magnetic order, or give one to a crystal that really has none."], "caution": "The crystal's structure or ground state is in some doubt; see the notes after the results.", "values": {"mean_charges_e": {"Ca": 1.58, "Ir": 1.71, "O": -1.21}, "charges_of_unlike_sites_e": {"O1": -1.31, "O2": -1.12}, "mean_basin_volumes_Å3": {"Ca": 11.8, "Ir": 12.1, "O": 13.1}}, "structure": {"cell": {"a": 5.211, "b": 5.573, "c": 12.148}, "sites": [["Ca", "8c", 0.0046, 0.0602, 0.3475], ["Ir", "4a", 0, 0, 0], ["O", "8c", 0.0561, 0.0211, 0.8338], ["O", "8c", 0.1811, 0.1923, 0.5272]], "relaxed_in": "r²SCAN", "starting_structure": "a calculated one from the Alexandria database"}, "ground_state": {"method": "r²SCAN", "program": "our DFT code", "energy_above_hull_meV_per_atom": 51, "magnetic_order": "antiferromagnetic"}, "notes_on_the_results": {"notes": ["The remaining notes are on the crystal's structure and ground state.", "Another structure of this formula, one from OQMD in space group Cmmm, lies 14 meV per atom below the crystal.", "Another structure of this formula, one from the Materials Project in space group P-62m, lies 7 meV per atom below the crystal.", "Without a U, the gap in r²SCAN of a compound with moments on an open d shell can be several times too narrow.", "The moments vanish in a run with spin–orbit coupling, so the magnetic order that is given may exist only without it."]}, "run_times": {"this_property": ["Our DFT code, r²SCAN single point with Bader charges (56 atoms, 120 k-points, spin-polarised): 4.8 min on 16 vCPUs (AMD EPYC)."]}}